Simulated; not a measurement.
{"formula": "Ho2Ti2O7", "space_group": "Fd-3m", "property": "Bader charges", "method": {"name": "r²SCAN, with Bader's analysis of the density", "program": "our DFT code", "known_error": "In our tests on ten compounds of lanthanides with 4f in the core, our DFT code's charge on the lanthanide was 0.03 to 0.08 e higher than VASP's, and no other element's differed by more."}, "notes": ["Sites are numbered by element in the order of the structure's list, and are given only where an element's atoms differ by 0.05 e or more.", "A Bader charge is not an oxidation state: in a salt it's usually smaller, and in an alloy it also counts how the atoms share the space.", "Our own script averages the atoms' charges, and gives any maximum of the density on a bond between two like atoms of a non-metal or metalloid to those atoms.", "The remaining notes are on the crystal's structure and ground state.", "A real form can lie above another if it is made at high pressure or temperature. DFT can also misrank two forms, as r²SCAN puts rutile above anatase, and hcp Co above bcc.", "Ho is calculated as trivalent, with its 4f electrons held in the core, so their moment and levels are left out. Its PAW file is pslibrary's, regenerated with an added f projector that was set by agreement with VASP.", "The gap in r²SCAN is usually too narrow, but the 4f levels that are left out, above all Pr's and Tb's, can really lie inside a wide gap, and make the real one narrower still."], "values": {"mean_charges_e": {"Ho": 2.23, "Ti": 2.39, "O": -1.32}, "charges_of_unlike_sites_e": {"O1": -1.42, "O2": -1.3}, "mean_basin_volumes_Å3": {"Ho": 12.7, "Ti": 6.8, "O": 12.6}}, "structure": {"origin_choice": 2, "cell": {"a": 10.054}, "sites": [["Ho", "16c", 0, 0, 0], ["Ti", "16d", 0.5, 0.5, 0.5], ["O", "8a", 0.125, 0.125, 0.125], ["O", "48f", 0.4192, 0.125, 0.125]], "relaxed_in": "r²SCAN", "starting_structure": "a calculated one from the Materials Project"}, "ground_state": {"method": "r²SCAN", "program": "our DFT code", "energy_above_hull_meV_per_atom": 14, "magnetic_order_without_4f_moments": "none"}, "notes_on_the_results": {"notes": ["The remaining notes are on the crystal's structure and ground state.", "The crystal lies 14 meV per atom above another structure of this formula, one from the Materials Project in space group P2_1."]}, "run_times": {"this_property": ["Our DFT code, r²SCAN single point with Bader charges (22 atoms, 6×6×6 k-mesh): 29 s on 4 vCPUs (AMD EPYC)."]}}